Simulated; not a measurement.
{"formula": "NiRh3Ga2", "space_group": "P-3m1", "property": "surface energy and work function", "of": {"face": "(0 0 0 1)", "terminations": ["Rh, with Ga at 0.93 Å beneath it as cut", "Ga, with Rh at 0.77 Å beneath it as cut"]}, "method": {"name": "r²SCAN on a slab", "program": "dft", "known_error": "In our r²SCAN tests on four faces of Fe and Ni, work functions were 0.25 to 1.0 eV too low, and Fe's mean surface energy matched measurement; other magnets' are untested."}, "notes": ["The slab was started in the crystal's magnetic order, and no other was tried at the face.", "The surface stress is rough: in our test on one face of a metal, it went from 0.8 to 1.9 N/m with the mesh and the thickness.", "The moments are sizes, for each element's outermost atoms, however deep those lie. Each is within a sphere whose radius is about 0.4 of its atom's shortest bond, so a change in that bond at the face changes the value by that alone.", "The cut breaks 32.6 Rh–Ga (2.60 to 2.63 Å), 19.6 Rh–Rh (2.96 Å) and 6.5 Ni–Rh (2.58 Å) bonds per nm², for the two new faces together.", "The slab's two sides differ, so its energy and stress are their means, and any pair of numbers is in the order of the terminations.", "The slab is bare and stoichiometric. A learned potential (PET-OMat) chose its cut and starting positions, from which r²SCAN relaxed it, with its middle held. A reconstruction may have been missed, and no other thickness was tried.", "The remaining notes are on the crystal's structure and ground state.", "r²SCAN can give a metal moments that are too large, or that the real one lacks, and can choose the wrong order."], "values": {"mean_surface_energy_J_per_m2": 2.06, "work_function_eV": [4.37, 4.68], "mean_tensile_surface_stress_averaged_over_directions_N_per_m": 2.1, "outer_atoms_move_out_from_slab_middle_A": [{"Rh": -0.17}, {"Ga": -0.12}], "moment_within_spheres_of_topmost_atoms_μB": [{"Rh": 0.46, "Ni": 1.12}, {"Rh": 0.25, "Ni": 0.74}], "their_moment_within_spheres_in_the_crystal_μB": [{"Rh": 0.31, "Ni": 1.06}, {"Rh": 0.32, "Ni": 1.06}]}, "structure": {"cell": {"a": 4.205, "c": 5.152}, "sites": [["Ni", "1a", 0, 0, 0], ["Rh", "1b", 0, 0, 0.5], ["Rh", "2d", "1/3", "2/3", 0.1697], ["Ga", "2d", "1/3", "2/3", 0.6799]], "relaxed_in": "r²SCAN", "starting_structure": "a guess, made by putting other elements into another crystal's structure, and relaxing or resizing it with learned potentials", "slab": {"atoms": 12, "thickness_A": 10.3, "surface_cell": {"a": 4.21, "b": 4.21, "gamma": 120.0}}}, "ground_state": {"method": "r²SCAN", "program": "dft", "energy_above_hull_meV_per_atom": 0, "magnetic_order": "ferromagnetic"}, "notes_on_the_results": {"notes": ["Another cut of this face gives 2.06 J/m²."]}, "run_times": {"this_property": ["The learned potential PET-OMat, first guess at the structure, which DFT may not use (6 atoms): 7 s on 4 vCPUs (AMD EPYC).", "The learned potential PET-OMat, screening and relaxations of candidate slabs, 3 runs (at most 96 atoms): from 20 s (1 face) to 2.9 min (14 faces) on 16 vCPUs, summing to 3.8 min.", "r²SCAN relaxation in a fixed cell, 5 runs (spin-polarised, cell with vacuum): from 23 s (12 atoms, 81 k-points, 4 steps) to 2.9 min (36 atoms, 35 k-points, 5 steps) on 16 vCPUs (Intel Xeon), summing to 8.7 min.", "r²SCAN single point, 10 runs (spin-polarised): from 28 s (6 atoms, 13×13×13 k-mesh) to 5.4 min (36 atoms, 77 k-points, cell with vacuum) on 16 vCPUs, summing to 21 min.", "Together these used 9.1 vCPU-hours.", "These runs were for 5 cuts of its faces together."]}}